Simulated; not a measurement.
{"formula": "GaAl3Sb4", "space_group": "P-43m", "property": "point defect", "of": {"defect": "C on Sb's site"}, "method": {"name": "HSE06 supercell at one k-point, with the atoms held where r²SCAN+rVV10 left them after a search in PBEsol, and corrected for its size", "program": "VASP 6.6.1, with our DFT code for the band gap and the permittivities, and pydefect 0.10.1 for the correction", "known_error": "Only two deep acceptors' levels were checked, which were 0.06 and 0.13 eV deeper than measured."}, "notes": ["Charges from +1 to −1 were calculated, in a supercell of 48 atoms whose images lie 10.6 Å apart. There, at one mean-value k-point, away from Γ, VASP relaxed eight defect structures with PBEsol, and then, with r²SCAN+rVV10, the best at each charge that the defect held. A relaxation stops, often at its first step in the second functional, once it is predicted to gain under 4 meV more in the first or 8 meV in the second, and that gain is counted. One that runs out of steps may have up to 50 meV left. The size correction (after Kumagai and Oba) uses a static permittivity of 12.5.", "Only the nearest neighbours are listed, so longer bonds may be left out.", "A shallow level's depth isn't the hybrid's own, since the model takes its mass and permittivity from the study in r²SCAN.", "The remaining notes are on the crystal's structure and ground state.", "Without spin–orbit coupling, a narrow gap in r²SCAN+rVV10 of a compound of Sb, Te, Hg or Tl can be too wide as well as too narrow.", "With spin–orbit coupling a gap in r²SCAN+rVV10 is usually too narrow, so it needn't be nearer the real one than the gap without."], "caution": "Some of these results are doubtful; see the notes after them.", "structure": {"cell": {"a": 6.146}, "sites": [["Ga", "1a", 0, 0, 0], ["Al", "3c", 0, 0.5, 0.5], ["Sb", "4e", 0.2494, 0.2494, 0.2494]], "relaxed_in": "r²SCAN+rVV10", "starting_structure": "an ordered model of a disordered alloy, made by putting other elements into a structure from the Materials Project or the Crystallography Open Database and relaxing it with the learned potential PET-OMat"}, "values": {"host_band_gap_eV": 1.12, "stable_charges": [0, -1], "transition_levels": [{"charges": "0/-1", "above_valence_band_eV": 0.04, "below_conduction_band_eV": 1.08, "kind": "shallow acceptor"}]}, "ground_state": {"method": "r²SCAN+rVV10", "program": "our DFT code", "energy_above_hull_meV_per_atom": 2, "magnetic_order": "none"}, "notes_on_the_results": {"notes": ["VASP then ran HSE06 on two of the defect's structures and on the perfect cell, with the atoms held. Those are the states that were stable in r²SCAN or might become so, and the hybrid hasn't tested any other charge. The valence-band top is the perfect cell's highest level, moved by r²SCAN's step from its k-point to the true top, and the gap of 1.1 eV is HSE06's by our DFT code. These values leave out spin–orbit coupling, which narrows the ground state's gap by 0.21 eV.", "As the Fermi level rises through the gap, the defect's charge goes from 0 to −1. (0/−1) is shallow: no deeper state of its hole was found, and a hydrogen-like model with a calculated band mass of 0.48 free-electron masses binds it by roughly 0.042 eV. No positive state was found to be stable in the gap.", "Counting from the valence-band top, the study from r²SCAN+rVV10's energies, in the same gap, has (0/−1) shallow, about 0.042 eV from the valence-band top by a hydrogen-like model.", "At a charge of −1, it has 3 Al at 2.03 Å and 1 Ga at 2.09 Å, where Sb had 1 Ga at 2.65 Å and 3 Al at 2.66 Å.", "In HSE06 some of the charge is in a band at a charge of 0, so that state is left out.", "These further numbers aren't settled. A state at a charge of 0 isn't counted, since some of the charge is in a band. If it is counted, then by HSE06's own states, at 0 and −1, (0/−1) lies 0.22 eV inside the valence band. The energy of so spread a hole depends on the cell. At its one k-point, the perfect crystal's highest filled level lies 0.60 eV below the valence-band top, and the hole gains up to 0.09 eV by exchange with itself."]}, "run_times": {"this_property": ["Our DFT code, r²SCAN single point, 2 runs (8 atoms): 5 s (54 k-points) and 8 s (256 k-points) on 4 vCPUs (AMD EPYC).", "Our DFT code, r²SCAN single point with band energies, 3 runs (8 atoms, 5×5×5 k-mesh): from 6 s (bands at 4 k-points) to 11 s (bands at 36 k-points) on 4 vCPUs (AMD EPYC), summing to 23 s.", "Our DFT code, HSE06 single point (8 atoms, 54 k-points): 17 s on 16 vCPUs (AMD EPYC).", "Our DFT code, r²SCAN DFPT Γ-point phonons, permittivity and Born charges with their ground state (8 atoms, 5×5×5 k-mesh, 7×7×7 k-mesh for the density and further k-points of its own for the field's response): 27 s on 16 vCPUs (AMD EPYC).", "pydefect, finite-size charge corrections, 8 runs: 2 to 3 s each on 4 vCPUs (AMD EPYC), summing to 20 s.", "Its runs, timed or not, include those on the perfect crystal, and the semilocal search for the defect's structures."]}}